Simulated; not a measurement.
{"property": "how strain changes a hop's barrier", "host": "zinc-blende BAs", "formula": "BAs", "defect": "an interstitial vanadium", "symbol": "V_i", "method": "Plane-wave PAW DFT, in a supercell of 256 sites with one k-point away from Γ, Gaussian smearing of 0.01 eV and no symmetry, at 0 K and without vibrations, dispersion or spin–orbit coupling. The starts are the lowest form and the highest saddle of the lowest path for long-range travel that a search with elastic bands had found in r²SCAN, without strain and with an older build. r²SCAN relaxed the atoms to 0.005 eV/Å without strain, and to 0.01 at each strain of the series. The saddle, to twice those forces, came from a minimum-mode search that tested its curvature and order once but not its ends, and was mostly followed by relaxations across that mode and our own Newton steps along it. HSE06 and PBEsol each moved the atoms again, without strain. Each method has its own lattice and elastic constants, and its cutoff's middle is 450 eV in r²SCAN, 390 eV in HSE06 and 390 eV in PBEsol. Each relaxed cell was searched for lower electronic states, with an open shell's net spin held. A strained one starts from the unstrained structure and magnetic order, so another form may come lower under strain. Dipoles come from the stress less the perfect supercell's, averaged over the defect's own symmetry. Charged formation energies have Kumagai and Oba's correction, with r²SCAN's static permittivity and its slope in the strain. Their dipoles take the band edge's own slope, in place of the program's estimated offset. A barrier is a plain difference of energies.", "known_error": "This kind missed its check against measurements. The main methods missed five measured migration volumes, all small, by 93% of their mean size on average. Only one was in a host with a gap, germanium, where r²SCAN has the right sign but over twice the size. No saddle's anisotropy was checked. A migration volume can depend on the supercell's size, mostly in oxides and Ge. In r²SCAN a larger supercell changed 13 of 77 migration volumes by over 10% and 0.5 Å³, with a median of 19% among those. Ten of them were among the 32 in oxides, and two among the five in Ge.", "definitions": "Strain and stress are positive in tension. The conventional cell's a lies along x and its b in the plane of x and y, and tensors are listed as xx, yy, zz, yz, xz and xy. The elastic dipole is minus the formation energy's slope in the strain, with the atoms' chemical potentials fixed. The relaxation volume is that energy's slope in the pressure, where 1 Å³ is 6.24 meV/GPa. It's the crystal's change of volume at a fixed number of sites. An atom's listed neighbours are only its nearest, and may leave out bonds that are over about a tenth longer. A charged defect's values depend on where its electrons go, and have the Fermi level tied to the valence band's top unless they name the conduction band. Where a strain splits either edge, dipoles and slopes take its mean. The barrier is the saddle's energy over the lowest form's, which needn't lie beside it, and leaves out the defect's formation. The migration dipole is the saddle's less the mean over the lowest form's orientations, and a positive migration volume means that pressure raises the barrier. Under biaxial strain the crystal is a film on the named plane with a free face, and under uniaxial stress a bar along the named direction with free sides, both by linear elasticity. Slopes are for the printed orientation under each equivalent plane or direction. The series takes at each sign the one that lowers the energy most, as if the defect could turn, and does so for the form and the saddle separately, so it gives the easiest copy of this hop, which needn't be enough for long-range travel. The barrier's slopes hold only while a strain splits the lowest form's orientations by less than kT.", "notes": ["This charge needn't be the stable one at a given Fermi level."], "host_crystal": {"space_group": "F-43m", "a_b_c_Å": {"r²SCAN": [4.785, 4.785, 4.785], "HSE06": [4.771, 4.771, 4.771], "PBEsol": [4.768, 4.768, 4.768]}, "volume_per_atom_Å3": {"r²SCAN": 13.69, "HSE06": 13.58, "PBEsol": 13.55}, "bulk_modulus_GPa": {"r²SCAN": 140, "HSE06": 146, "PBEsol": 140}, "elastic_constants_in_r²SCAN_GPa": {"C11": 289, "C12": 66, "C44": 157}, "band_gap_eV": {"r²SCAN": 1.38, "HSE06": 1.82, "PBEsol": 1.08}, "gap_under_pressure_meV_per_GPa": {"r²SCAN": -7.0, "HSE06": -6.7, "PBEsol": -7.1}}, "lowest_form": {"charge": 1, "net_spin_μB": 2, "structure_in_r²SCAN": {"point_group_within_0.04_Å": "3m", "in_words": "One V lies between the sites, with 4 B at 2.05 to 2.16 Å and 6 As at 2.51 to 2.52 Å. The largest moments, in μB, are 1.16 on V.", "nearest_atoms_Å": ["V 0.00 0.00 0.00", "B -1.18 -1.18 1.18", "B 1.25 1.25 1.25", "B 1.25 -1.25 -1.25", "B -1.25 1.25 -1.25", "As 0.03 0.03 -2.51", "As 2.51 0.03 -0.03", "As 0.03 2.51 -0.03", "As 0.06 0.06 2.52", "As 0.06 -2.52 -0.06", "As -2.52 0.06 -0.06"]}, "Bader_charges_and_volumes_in_r²SCAN": "V +0.98 e and 9.3 Å³; the perfect host's As -0.21 e and 18.7 Å³; the perfect host's B +0.21 e and 8.7 Å³", "elastic_dipole_eV": {"r²SCAN": [12.3, 12.3, 12.3, 0.9, 0.9, -0.9], "HSE06": [12.6, 12.6, 12.6, 1.1, 1.1, -1.1], "PBEsol": [11.1, 11.1, 11.1, 0.5, 0.5, -0.5]}, "relaxation_volume_Å3": {"r²SCAN": 14.1, "HSE06": 13.9, "PBEsol": 12.7}, "relaxation_volume_with_the_Fermi_level_at_the_conduction_band_Å3": {"r²SCAN": 12.9, "HSE06": 12.8, "PBEsol": 11.5}}, "saddle": {"charge": 1, "net_spin_μB": 2, "structure_in_r²SCAN": {"point_group_within_0.04_Å": "1", "in_words": "One V lies between the sites, with 1 B at 1.97 Å, 3 As at 2.23 to 2.40 Å, 2 B at 2.34 to 2.37 Å and 1 As at 2.73 Å. The host's other largest moves are As by 0.47 Å and As by 0.46 Å. The largest moments, in μB, are 1.57 on V.", "nearest_atoms_Å": ["V 0.00 0.00 0.00", "B -1.93 -0.28 0.27", "As -0.51 -1.78 -1.25", "As -0.47 1.25 1.81", "B 0.66 -0.32 -2.22", "B 0.69 2.24 0.35", "As 1.97 0.99 -0.95", "As 1.85 -1.39 1.45"]}, "Bader_charges_and_volumes_in_r²SCAN": "V +1.01 e and 9.9 Å³", "elastic_dipole_eV": {"r²SCAN": [18.3, 18.1, 19.8, 10.5, -0.5, 2.6], "HSE06": [18.6, 18.3, 20.2, 10.7, -0.2, 3.0], "PBEsol": [16.6, 17.6, 18.0, 9.0, 0.0, 3.5]}, "relaxation_volume_Å3": {"r²SCAN": 21.4, "HSE06": 20.9, "PBEsol": 19.9}, "relaxation_volume_with_the_Fermi_level_at_the_conduction_band_Å3": {"r²SCAN": 20.3, "HSE06": 19.9, "PBEsol": 18.7}}, "hop": {"largest_moves_between_its_ends": "V by (1.2, -1.2, 1.2) Å", "barrier_eV": {"r²SCAN": 2.53, "HSE06": 2.51, "PBEsol": 2.79}, "migration_dipole_eV": {"r²SCAN": [6.0, 5.8, 7.5, 10.5, -0.5, 2.6], "HSE06": [6.0, 5.7, 7.6, 10.7, -0.2, 3.0], "PBEsol": [5.5, 6.5, 6.9, 9.0, 0.0, 3.5]}, "migration_volume_Å3": {"r²SCAN": 7.3, "HSE06": 7.1, "PBEsol": 7.2}, "slopes_of_the_barrier": {"meV_per_%_of_biaxial_strain": {"(0 0 1)": {"r²SCAN": -83, "HSE06": -81, "PBEsol": -85}, "(0 1 0)": {"r²SCAN": -108, "HSE06": -109, "PBEsol": -90}, "(1 0 0)": {"r²SCAN": -105, "HSE06": -103, "PBEsol": -106}}, "meV_per_%_of_strain_under_uniaxial_stress": {"[1 1 0]": {"r²SCAN": -68, "HSE06": -70, "PBEsol": -77}, "[1 -1 0]": {"r²SCAN": -14, "HSE06": -9, "PBEsol": -6}, "[1 0 -1]": {"r²SCAN": -58, "HSE06": -56, "PBEsol": -44}, "[0 1 1]": {"r²SCAN": -158, "HSE06": -160, "PBEsol": -144}, "[0 1 -1]": {"r²SCAN": 55, "HSE06": 58, "PBEsol": 40}, "[1 0 1]": {"r²SCAN": -48, "HSE06": -51, "PBEsol": -44}}}, "classical_rates_with_an_assumed_prefactor_of_1e13_per_s": {"at_400_°C": {"log10_of_hops_per_s": {"r²SCAN": -6.0, "HSE06": -5.8, "PBEsol": -7.9}, "factor_at_1_GPa_of_pressure": {"r²SCAN": 0.45, "HSE06": 0.47, "PBEsol": 0.46}, "range_of_the_methods_in_decades": 2.1}}}, "agreement_of_the_methods": "Each of the defect's volumes and slopes has 3 methods. Of the 14 that aren't close to zero, they agree on every sign, and their range is a median 11% of the largest size.", "series_in_r²SCAN": {"hydrostatic_pressure": {"volume_change_%": [-1.5, 0.0, 1.5], "pressure_GPa": [2.18, 0.0, -2.04], "lowest_form": {"mean_distance_from_V_to_its_4_nearest_B_Å": [2.124, 2.134, 2.144]}, "saddle": {"mean_distance_from_V_to_its_1_nearest_B_Å": [1.962, 1.97, 1.977]}, "barrier_eV": [2.63, 2.534, 2.438]}, "biaxial_strain_on_(0 0 1)_unless_another_is_named": {"strain_%": [-2.0, -1.0, 0.0, 1.0, 2.0], "stress_GPa": [-7.02, -3.38, 0.0, 3.12, 6.01], "volume_change_per_unit_strain": 1.54, "lowest_form": {"mean_distance_from_V_to_its_4_nearest_B_Å": [2.115, 2.124, 2.134, 2.145, 2.155]}, "saddle": {"plane": ["(0 0 1)", "(0 0 1)", null, "(0 1 0)", "(0 1 0)"], "mean_distance_from_V_to_its_1_nearest_B_Å": [1.953, 1.957, 1.97, 1.982, 1.994]}, "barrier_eV": [2.691, 2.616, 2.534, 2.425, 2.316]}, "uniaxial_stress_along_[1 1 0]_unless_another_is_named": {"strain_%": [-1.0, 0.0, 1.0], "stress_GPa": [-3.29, 0.0, 3.1], "volume_change_per_unit_strain": 0.76, "lowest_form": {"direction": ["[1 1 0]", null, "[1 -1 0]"], "mean_distance_from_V_to_its_4_nearest_B_Å": [2.131, 2.134, 2.141]}, "saddle": {"direction": ["[0 1 -1]", null, "[0 1 1]"], "mean_distance_from_V_to_its_1_nearest_B_Å": [1.971, 1.97, 1.969]}, "barrier_eV": [2.49, 2.534, 2.39]}}, "run_times": ["r²SCAN relaxation and search for lower states of the perfect supercell, in the DFT code (256 atoms): 276 s on 16 vCPUs (AMD EPYC).", "r²SCAN relaxation and search for lower states, in the DFT code (257 atoms): 1,031 s on 16 vCPUs (Intel Xeon Platinum 8488C).", "r²SCAN relaxations and searches for lower states under strain of the perfect supercell, in the DFT code, 7 runs (256 atoms): 374 to 2,230 s each on 16 vCPUs (AMD EPYC, Intel Xeon).", "r²SCAN relaxations and searches for lower states under strain, in the DFT code (257 atoms): 4,915 s on 16 vCPUs (Intel Xeon 6975P-C).", "r²SCAN saddle search and search for lower states, in the DFT code (257 atoms): 7,541 s on 16 vCPUs (Intel Xeon 6975P-C).", "r²SCAN saddle searches and searches for lower states under strain, in the DFT code (257 atoms): 13,125 s on 16 vCPUs (AMD EPYC 9755).", "HSE06 relaxation and search for lower states of the perfect supercell, in the DFT code (256 atoms): 41 s on one H200.", "HSE06 relaxation and search for lower states, in the DFT code (257 atoms): 64 s on one H100.", "HSE06 saddle search and search for lower states, in the DFT code (257 atoms): 143 s on one H100.", "PBEsol relaxation and search for lower states of the perfect supercell, in the DFT code (256 atoms): 328 s on 16 vCPUs (AMD EPYC 9755).", "PBEsol relaxation and search for lower states, in the DFT code (257 atoms): 393 s on 16 vCPUs (Intel Xeon 6975P-C).", "PBEsol saddle search and search for lower states, in the DFT code (257 atoms): 6,654 s on 16 vCPUs (AMD EPYC 9755)."]}